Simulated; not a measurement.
{"formula": "Cu3Fe4CmO12", "space_group": "Im-3", "property": "altermagnetism and spin splitting", "method": {"name": "r²SCAN+U (U = 3 eV on Cu and 2.5 eV on Fe)", "program": "dft", "known_error": "Its classing of a given order agreed with a second analysis for all 137 antiferromagnets in our tests, so it is as sure as the calculated order and structure."}, "notes": ["These values belong to the calculated collinear order, which may well not be the real one, and another order would have others.", "The values leave out spin–orbit coupling.", "The remaining notes are on the crystal's structure and ground state.", "Nearly all the compounds of Cm from which the hull is built are copies of like elements' compounds, so a missing competing phase is likelier than usual.", "In our tests on oxides, the gap in r²SCAN with a U missed measured ones by 0.5 eV on average, and was about as often too wide as too narrow.", "With spin–orbit coupling a gap in r²SCAN+U is usually too narrow, so it needn't be nearer the real one than the gap without.", "r²SCAN+U can choose the wrong magnetic order, or give one to a crystal that really has none."], "caution": "The crystal's structure or ground state is in some doubt; see the notes after the results.", "structure": {"cell": {"a": 7.4}, "sites": [["Cu", "6b", 0, 0.5, 0.5], ["Fe", "8c", 0.25, 0.25, 0.25], ["Cm", "2a", 0, 0, 0], ["O", "24g", 0, 0.1665, 0.3099]], "relaxed_in": "r²SCAN+U (U = 3 eV on Cu and 2.5 eV on Fe)", "starting_structure": "a guess, made by putting other elements into another crystal's structure, with its cell estimated from like compounds, by learned potentials and a fit to DFT's volumes"}, "values": {"is_altermagnet": false, "largest_spin_moment_within_a_sphere_μB": 6.59}, "ground_state": {"method": "r²SCAN+U", "program": "dft", "energy_above_hull_meV_per_atom": 30, "magnetic_order": "antiferromagnetic"}, "notes_on_the_results": {"notes": ["In the calculated order, spins are opposed in half of the Cm–Fe pairs at 3.20 Å and in all of the Fe–Fe pairs at 3.70 Å. The real crystal's pattern can be another.", "It isn't an altermagnet, since a translation takes one spin's atoms to the other's, which makes the two spins' bands the same at every k-point. None of the orders that were searched is one.", "The remaining notes are on the crystal's structure and ground state.", "The ground state's band edges weren't searched for again with spin–orbit coupling, so its gap with that may be too wide."]}}